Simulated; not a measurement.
{"formula": "LiAlO2", "space_group": "R-3m", "property": "dielectric response", "method": {"name": "r²SCAN perturbation theory, at 0 K", "program": "dft", "known_error": "In our tests against measurements, in r²SCAN, electronic permittivities of main-group and closed-shell compounds were typically 4% too high (65 crystals), and static ones under 20 were 4% off (85, mostly measured at room temperature)."}, "notes": ["The indices and the reflectance, at normal incidence, hold well below the gap and above the vibrations, and the polarisability is by Clausius and Mossotti's relation. A single permittivity is a mean over directions, and the single index and the reflectance follow from the mean electronic permittivity. The principal indices are listed lowest first, and the birefringence is their spread.", "Tensors have x along a and y in the plane of a and b, and a Born tensor is that of the atom at its site's listed position, with a row for each direction of the field.", "The listed frequencies are harmonic, at Γ and transverse, with each degenerate set given once. Stability away from Γ wasn't calculated.", "The remaining notes are on the crystal's structure and ground state.", "The measured crystal that matches it was made under high pressure, and may be only metastable at normal pressure.", "The gap in r²SCAN is typically 20 to 30% too narrow, by our tests."], "values": {"static_permittivity": 11.0, "electronic_permittivity": 2.91, "ionic_permittivity": 8.13, "refractive_index": 1.71, "principal_refractive_indices": [1.673, 1.722, 1.722], "birefringence": 0.049, "reflectance_below_the_gap": 0.068, "electronic_polarisability_Å3_per_formula_unit": 2.97, "static_permittivity_tensor": [[11.8, 0, 0], [0, 11.8, 0], [0, 0, 9.56]], "electronic_permittivity_tensor": [[2.96, 0, 0], [0, 2.96, 0], [0, 0, 2.8]], "born_charges_e": [{"site": "Li", "mean": 1.11, "tensor": [[1.02, 0, 0], [0, 1.02, 0], [0, 0, 1.3]]}, {"site": "Al", "mean": 2.73, "tensor": [[3.0, 0, 0], [0, 3.0, 0], [0, 0, 2.19]]}, {"site": "O", "mean": -1.92, "tensor": [[-2.01, 0, 0], [0, -2.01, 0], [0, 0, -1.75]]}], "infrared_active_frequencies_cm-1": [258, 406, 475, 733], "permittivity_that_each_adds": [1.96, 2.14, 3.93, 0.11], "other_optical_frequencies_cm-1": [427, 656], "highest_polar_longitudinal_frequency_cm-1": 856}, "measured": ["Measured on LiAlO2 (phase not stated): refractive index 1.624 (at 589 nm, in the basal plane).", "Measured on LiAlO2 (phase not stated): refractive index 1.6038 (at 589 nm, least principal value)."], "structure": {"cell": {"a": 2.797, "c": 14.162}, "sites": [["Li", "3a", 0, 0, 0], ["Al", "3b", 0, 0, 0.5], ["O", "6c", 0, 0, 0.2385]], "relaxed_in": "r²SCAN", "starting_structure": "a measured one from the Crystallography Open Database"}, "ground_state": {"method": "r²SCAN", "program": "dft", "energy_above_hull_meV_per_atom": 0, "magnetic_order": "none"}, "notes_on_the_results": {"notes": ["Of the 8.13 that the ions add to the mean permittivity, 3.93 comes from the vibration at 475 cm⁻¹ (kinetic energy 52% Al and 47% O), 2.14 from that at 406 cm⁻¹ (65% Li and 31% O) and 1.96 from that at 258 cm⁻¹ (89% Li). The polar vibrations' mean frequency, weighted by what each adds and taken over inverse squares, is 368 cm⁻¹.", "The lowest optical vibration's kinetic energy is 89% Li, and the highest one's 55% Al, 25% Li and 20% O.", "The structure's symmetry forbids piezoelectricity."]}, "run_times": {"this_property": ["r²SCAN DFPT Γ-point phonons, permittivity and Born charges with their ground state (4 atoms, 256 k-points, further k-points of its own for the field's response): 18 s on 4 vCPUs (Intel Xeon)."]}}